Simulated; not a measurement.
{"formula": "CaHfTi2O7", "space_group": "P-1", "property": "refractive index and optical absorption", "method": {"name": "r²SCAN by independent particles, moved to HSE06's gap, without excitons, local fields, phonons or spin–orbit coupling", "program": "dft", "known_error": "In our tests on 54 crystals with direct gaps over 1.2 eV, it missed the refractive index measured below the gap by 3% on average, while Abbe numbers were about a quarter too high, and absorption near the edge was often only half the measured."}, "notes": ["The onsets share the error of HSE06's gap. In our tests on 35 oxides of early transition metals to which it gave over 4 eV, HSE06's gap was always wider than the measured one, mostly an edge of absorption, by 1.0 eV on average.", "Coordinates of k are in the reciprocal axes of the conventional cell.", "The remaining notes are on the crystal's structure and ground state.", "In a wide-gap oxide of Ti, V, Nb, Ta, Mo or W, the gap in r²SCAN is typically 0 to 15% below the measured edge of absorption, by our tests."], "values": {"refractive_index_at_long_wavelengths": 2.15, "electronic_permittivity": 4.63, "refractive_index_at_589_nm": 2.21, "refractive_index_at_589_nm_by_polarisation": {"at 25° from a": 2.18, "at 54° from b": 2.19, "at 14° from c": 2.27}, "birefringence_at_long_wavelengths": 0.084, "birefringence_at_589_nm": 0.09, "abbe_number": 27, "onset_of_direct_absorption_at_1_per_μm_eV": 4.68, "onset_above_band_gap_eV": 0.05, "onset_of_direct_absorption_at_10_per_μm_eV": 4.98, "direct_absorption_at_589_nm_per_μm": 0, "efficiency_of_an_ideal_solar_cell_0.5_μm_thick_by_direct_absorption_percent": 0.0}, "structure": {"cell": {"a": 7.188, "b": 7.216, "c": 11.335, "alpha": 81.03, "beta": 80.87, "gamma": 60.64}, "sites": [["Ca", "2i", 0.0002, 0.2451, 0.0095], ["Ca", "2i", 0.2527, 0.4995, 0.4998], ["Hf", "2i", 0.2544, 0.9989, 0.4756], ["Hf", "2i", 0.4993, 0.7551, 0.9739], ["Ti", "2i", 0.0838, 0.4774, 0.2531], ["Ti", "2i", 0.1272, 0.8768, 0.2454], ["Ti", "2i", 0.3589, 0.6341, 0.7475], ["Ti", "2i", 0.374, 0.1287, 0.7515], ["O", "2i", 0.0381, 0.882, 0.4178], ["O", "2i", 0.0666, 0.2226, 0.7858], ["O", "2i", 0.0775, 0.838, 0.7825], ["O", "2i", 0.1111, 0.3256, 0.4015], ["O", "2i", 0.1655, 0.3927, 0.1032], ["O", "2i", 0.2111, 0.8764, 0.0706], ["O", "2i", 0.2444, 0.4458, 0.7219], ["O", "2i", 0.2991, 0.5553, 0.2784], ["O", "2i", 0.3397, 0.9248, 0.2933], ["O", "2i", 0.3774, 0.1166, 0.5823], ["O", "2i", 0.3798, 0.705, 0.5734], ["O", "2i", 0.3808, 0.1247, 0.9207], ["O", "2i", 0.3841, 0.5344, 0.9163], ["O", "2i", 0.4438, 0.8353, 0.792]], "relaxed_in": "r²SCAN", "starting_structure": "a guess, made by putting other elements into another crystal's structure, and relaxing or resizing it with learned potentials"}, "ground_state": {"method": "r²SCAN", "program": "dft", "energy_above_hull_meV_per_atom": 0, "magnetic_order": "none"}, "notes_on_the_results": {"notes": ["Every transition is moved up by 1.23 eV, which makes the least direct gap 4.66 eV, as in HSE06. The band gap in HSE06 is 4.63 eV, and without phonons nothing is absorbed between the two.", "The transition across r²SCAN's least direct gap, at the zone-boundary point k = (0.5, 0, 0), is weak: its Kane energy 2|p|²/m is 0.15 eV, as a mean over polarisations. That is summed over the 2 transitions within about 0.03 eV of the lowest. The first transition at that point whose mean Kane energy is 1 eV or more lies 0.66 eV higher.", "Some polarisation reaches 1 per μm at 4.66 eV, and at 4.79 eV all of them do, a spread of 0.13 eV. The first polarisation lies at 44° from a and the last nearly perpendicular to the ab plane, 89° apart.", "Up to 12 eV, the mean ε₂, smoothed by 0.1 eV, has peaks of 6.3 at 5.6 eV, 5.6 at 8.7 eV and 4.7 at 10.9 eV."]}, "run_times": {"this_property": ["HSE06 single point with band energies (44 atoms, 12 k-points, bands at 9 k-points): 82 s on 16 vCPUs (AMD EPYC).", "r²SCAN single point with independent-particle optics (44 atoms, 48 k-points, 400 bands, k·p interpolation between the k-points): 2.0 min on 16 vCPUs (AMD EPYC).", "r²SCAN single point with independent-particle optics (44 atoms, 48 k-points, 1 k-point for the optics, 145 empty bands): 57 s on 16 vCPUs (AMD EPYC).", "Together these used 69 vCPU-minutes."]}}